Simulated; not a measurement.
{"formula": "Mg31ZnO32", "space_group": "Pm-3m", "property": "band gap under pressure", "method": {"name": "r²SCAN, from cells of slightly less and more volume with the shape and atoms relaxed, at 0 K", "program": "dft", "known_error": "In our tests of r²SCAN on nine mostly stiff crystals without moments, the gap's dE/d ln V was on average 1.0 eV from the measured one and its dE/dP 7 meV per GPa, though a soft crystal's error per GPa can be many times that."}, "notes": ["The remaining notes are on the crystal's structure and ground state.", "The gap in r²SCAN is typically 20 to 30% too narrow, by our tests."], "structure": {"cell": {"a": 8.413}, "sites": [["Mg", "1a", 0, 0, 0], ["Mg", "3c", 0, 0.5, 0.5], ["Mg", "3d", 0.5, 0, 0], ["Mg", "12i", 0, 0.2501, 0.2501], ["Mg", "12j", 0.5, 0.2501, 0.2501], ["Zn", "1b", 0.5, 0.5, 0.5], ["O", "6e", 0.2499, 0, 0], ["O", "6f", 0.2472, 0.5, 0.5], ["O", "8g", 0.2502, 0.2502, 0.2502], ["O", "12h", 0.2498, 0.5, 0]], "relaxed_in": "r²SCAN", "starting_structure": "a guess, made by putting other elements into another crystal's structure, and relaxing or resizing it with learned potentials"}, "values": {"gap_slope_with_pressure_meV_per_GPa": 53.4, "gap_slope_with_log_volume_eV": -8.95, "least_direct_gap_slope_with_log_volume_eV": null, "hydrostatic_bulk_modulus_GPa": 168}, "ground_state": {"method": "r²SCAN", "program": "dft", "energy_above_hull_meV_per_atom": 3, "band_gap_eV": 5.35, "magnetic_order": "none"}, "notes_on_the_results": {"notes": ["With 2% less and more volume (steps of 0.02 in ln V), and the shape and atoms relaxed, the pressure changes by +3.49 and −3.21 GPa, which is a bulk modulus of 168 GPa.", "The r²SCAN gap changes by +180 meV when squeezed and by −178 meV when stretched, so dE/d ln V is −8.95 eV and dE/dP is 53.4 meV per GPa.", "The least direct gap is given no slope, since the cell folds the bands of a smaller one."]}, "run_times": {"this_property": ["r²SCAN relaxation in a fixed cell, 3 runs (64 atoms, 5×5×5 k-mesh): from 16 s (1 step) to 96 s (3 steps) on 16 vCPUs, summing to 2.4 min.", "r²SCAN single point with band energies, 3 runs (64 atoms, 3×3×3 k-mesh, bands at 7 k-points): 12 to 14 s each on 16 vCPUs (AMD EPYC), summing to 38 s.", "Together these used 49 vCPU-minutes."]}}